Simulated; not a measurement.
{"formula": "GaSn2", "space_group": "C2/m", "property": "optical response and colour of a metal", "method": {"name": "r²SCAN", "program": "dft", "known_error": "In our tests on 21 metals, its reflectance near 633 nm missed the measured one by 4 percentage points in the median, but by 19 to 28 in copper, TiN and AuAl₂, and in an earlier test by 38 in VN."}, "notes": ["The spectrum is that of independent particles, without local fields or spin–orbit coupling. The free electrons' damping isn't calculated, but taken as 0.1 eV. The transitions between bands are smeared by 0.1 eV, and their lifetimes, which would smooth peaks and dips, are left out.", "A reflectance is a flat surface's at normal incidence, and the colour is that of its mirror reflection in daylight. They and ε are means over polarisations. The film is free-standing and has that mean ε, and the sunlight is AM1.5G. The sphere is far smaller than the wavelength, and a value for a range is a mean over photon energy. The dip is the lowest clear local minimum from 390 to 750 nm, and its place is only rough.", "The lowest plasmon is taken as the first energy at which ε₁ rises through zero with an ε₂ under 2, or under 5 if that zero is sharp. The strongest peak of energy loss can lie far higher. Over 8 eV ε₁ often grazes zero, so the plasmon can be many eV wide, and another zero could have counted. Its energy hasn't been tested against measurement.", "The remaining notes are on the crystal's structure and ground state.", "r²SCAN puts grey tin, the reference for Sn, about 0.1 eV per atom too far below white tin, the metal (against the real difference in Mehl et al., arXiv:2010.07168). So a metal's formation energy can be about 0.1 eV too high for each Sn atom, as our fit to measured intermetallics also finds, with a wide scatter. That changes its energy above the hull only where elemental Sn is a competing phase."], "caution": "The crystal's structure or ground state is in some doubt; see the notes after the results.", "structure": {"cell": {"a": 5.426, "b": 4.287, "c": 6.941, "beta": 113.06}, "sites": [["Ga", "2a", 0, 0, 0], ["Sn", "4i", 0.2754, 0, 0.6937]], "relaxed_in": "r²SCAN", "starting_structure": "a calculated one from the Alexandria database"}, "values": {"unscreened_plasma_energy_of_free_electrons_eV": 9.62, "least_unscreened_plasma_energy_over_polarisations_eV": 9.24, "polarisation_of_plasmon_and_onset": "none, as they are those of the mean ε", "lowest_plasmon_eV": 13.45, "interband_onset_eV": null, "reflectance_percent": {"450 nm": 84, "550 nm": 83, "633 nm": 81, "650 nm": 81}, "permittivity_at_633_nm": {"ε1": -35, "ε2": 32}, "dip_in_reflectance": {"wavelength_nm": 650, "reflectance_percent": 81}, "interband_ε2": {"0.5 eV": 104, "0.75 eV": 67, "1 eV": 53, "1.25 eV": 44, "1.5 eV": 37, "2 eV": 30, "3 eV": 9.7, "5 eV": 1.8}, "plasmonic_quality_−ε1/ε2_at_633_nm": 1.1, "colour_CIELAB": {"L*": 93, "a*": -1, "b*": -1, "C*": 1}, "sunlight_absorbed_by_an_opaque_piece_percent": 15, "daylight_through_a_10_nm_film_percent": 10, "width_of_hyperbolic_range_eV": 0.0, "absorption_of_a_small_sphere_in_water_um2_per_um3": {"400 to 700 nm": 4.9, "700 to 1350 nm": 1.5}, "mean_interband_ε2_from_800_to_2500_nm": 57}, "ground_state": {"method": "r²SCAN", "program": "dft", "energy_above_hull_meV_per_atom": 214, "magnetic_order": "none"}, "notes_on_the_results": {"notes": ["The free electrons' plasma energy is 9.62 eV (9.9 at 34° from a, 9.7 along b and 9.2 at 11° from c). With the transitions between bands, the lowest plasmon lies at 13.45 eV, where the mean ε₁ rises through zero and ε₂, with the free electrons' part, is 0.16.", "The mean ε₂ of the transitions between bands is already over 1 at 0.3 eV, the lowest energy that is looked at, so no onset is given. A clear window, in which it stays under 1 just above the plasmon, is looked for only where the plasmon lies under 5 eV.", "The absorption of a small sphere of it in water has no strong, clear peak between 0.5 and 5 eV, but rises to 47 μm² per μm³ by 5 eV. The sphere's plasmon needs ε₁ near −3.5 and a small ε₂.", "The remaining notes are on the crystal's structure and ground state.", "The crystal's relaxation moved far from the starting structure.", "Started from a learned potential's guess instead, DFT relaxes the crystal into another form, with space group P-3m1 and 25.05 Å³ per atom, which is 65 meV per atom lower, and which the energy above the hull doesn't count."]}, "run_times": {"this_property": ["r²SCAN single point with independent-particle optics (3 atoms, 845 k-points, 45 bands, k·p interpolation between the k-points): 77 s on 4 vCPUs (AMD EPYC)."]}}